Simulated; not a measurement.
{"formula": "CeBrCl3", "space_group": "C2/m", "property": "spin–orbit splittings at the band edges", "method": {"name": "r²SCAN with spin–orbit coupling", "program": "dft", "known_error": "In our tests on 11 semiconductors with no atom heavier than tellurium, r²SCAN's split-off energies were typically 5% under the measured ones (in Carrier and Wei, arXiv:cond-mat/0403409), while its gaps are usually too narrow, and its spin splittings have had only one test against measurement (Sakano et al., arXiv:1205.3005)."}, "notes": ["The bands, and so the gap, were made self-consistent with spin–orbit coupling, with no atom moved.", "The crystal has an inversion, which with time reversal keeps every level twofold, so no band's spins are split.", "Coordinates of k are in the reciprocal axes of the conventional cell."], "caution": "The crystal's structure or ground state is in some doubt; see the notes after the results.", "values": {"r²SCAN_gap_without_the_coupling_eV": 0.84, "r²SCAN_gap_with_the_coupling_eV": 0.7, "valence_top_at": "Γ", "conduction_bottom_at": "near k = (0.83, 0, 0.08)", "valence_spin_splitting_meV": 0, "valence_spin_splitting_coefficient_α_eV_Å": 0, "conduction_spin_splitting_meV": 0, "conduction_spin_splitting_coefficient_α_eV_Å": 0}, "structure": {"cell": {"a": 11.384, "b": 8.323, "c": 7.538, "beta": 131.14}, "sites": [["Ce", "4i", 0.2417, 0, 0.1123], ["Br", "4i", 0.4415, 0, 0.6565], ["Cl", "4i", 0.0634, 0, 0.259], ["Cl", "8j", 0.2342, 0.19, 0.7853]], "relaxed_in": "r²SCAN+rVV10", "starting_structure": "a calculated one from the Alexandria database"}, "ground_state": {"method": "r²SCAN+rVV10", "program": "dft", "energy_above_hull_meV_per_atom": 49, "magnetic_order": "none"}, "notes_on_the_results": {"notes": ["Without the coupling, neither edge is a threefold level that lies clear of the other bands, so no split-off energy is given.", "The remaining notes are on the crystal's structure and ground state.", "At its size, the gap in r²SCAN+rVV10 is typically 20 to 40% too narrow, by our tests, and can be under half the real one."]}, "run_times": {"this_property": ["r²SCAN single point, 2 runs (10 atoms): 6 s (32 k-points) and 17 s (180 k-points) on 4 vCPUs (Intel Xeon).", "r²SCAN single point with band energies (10 atoms, 100 k-points, bands at 139 k-points): 12 s on 16 vCPUs (Intel Xeon).", "r²SCAN single point with band energies (10 atoms, 100 k-points, bands at 10 k-points): 18 s on 4 vCPUs (Intel Xeon).", "r²SCAN+SOC single point with band energies (10 atoms, 60 k-points, with a search for the band edges over many further k-points): 22 s on 16 vCPUs (Intel Xeon).", "Together these used 12 vCPU-minutes."]}}